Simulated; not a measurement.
{"formula": "Sc2IBr2", "space_group": "C2/m", "property": "electric field gradients and quadrupole couplings", "method": {"name": "r²SCAN+rVV10", "program": "dft", "known_error": "In our tests on 74 crystals, 83 quadrupole couplings of various elements lay typically 10% from the measured ones, and within 25% four times in five, though small ones can be far off."}, "notes": ["The gradients are for atoms at rest. Vzz is the tensor's principal value of largest size. A coupling is the size of eQVzz/h, for the isotope's tabulated quadrupole moment Q (Stone, IAEA, INDC(NDS)-0833, 2021). A site's number counts its element's sites in the structure's order.", "Spin–orbit coupling is left out, which can move the gradients at and beside I. In our tests it moved some heavy elements' by next to nothing, and Bi's in Bi₂Se₃ by over half."], "caution": "Some of these results are doubtful; see the notes after them.", "values": {"sites": {"Sc1": {"Vzz_1e21_V_per_m2": 3.49, "asymmetry": 0.09, "isotope": "45Sc", "quadrupole_coupling_size_MHz": 18.6, "highest_NQR_line_MHz": 3.98}, "Sc2": {"Vzz_1e21_V_per_m2": 0.74, "asymmetry": 0.95, "isotope": "45Sc", "quadrupole_coupling_size_MHz": 3.94, "highest_NQR_line_MHz": 0.761}, "I": {"Vzz_1e21_V_per_m2": 14.2, "asymmetry": 0.05, "isotope": "127I", "quadrupole_coupling_size_MHz": 236, "highest_NQR_line_MHz": 70.8}, "Br1": {"Vzz_1e21_V_per_m2": 6.69, "asymmetry": 0.58, "Vzz_axis": "at 33° to its shortest bond (to Sc)", "isotope": "79Br", "quadrupole_coupling_size_MHz": 50.0, "highest_NQR_line_MHz": 26.4}, "Br2": {"Vzz_1e21_V_per_m2": -6.71, "asymmetry": 0.19, "Vzz_axis": "at 87° to its shortest bond (to Sc)", "isotope": "79Br", "quadrupole_coupling_size_MHz": 50.1, "highest_NQR_line_MHz": 25.2}}}, "structure": {"cell": {"a": 17.271, "b": 3.718, "c": 9.982, "beta": 110.74}, "sites": [["Sc", "4i", 0.081, 0, 0.2457], ["Sc", "4i", 0.4225, 0, 0.035], ["I", "4i", 0.0797, 0, 0.7336], ["Br", "4i", 0.1951, 0, 0.1251], ["Br", "4i", 0.353, 0, 0.5566]], "relaxed_in": "r²SCAN+rVV10", "starting_structure": "a calculated one from the Open Quantum Materials Database"}, "ground_state": {"method": "r²SCAN+rVV10", "program": "dft", "energy_above_hull_meV_per_atom": 12, "magnetic_order": "none"}, "notes_on_the_results": {"notes": ["By Löwdin's projections, Br1's p orbital along the axis of Vzz holds 1.77 electrons, and the two across it 1.82 each on average; Br2's p orbital along the axis of Vzz holds 1.87 electrons, and the two across it 1.80 each on average. These counts move charge from anions to cations, so they compare only between sites with like neighbours, and to about 0.03 electron. In our tests an imbalance of under 0.2 electron followed the gradient poorly.", "Where the asymmetry is near 1, Vzz's sign and axis say little.", "The remaining notes are on the crystal's structure and ground state.", "At its size, the gap in r²SCAN+rVV10 is typically 20 to 40% too narrow, by our tests, and can be under half the real one."]}, "run_times": {"this_property": ["r²SCAN+rVV10 single point with electric field gradients (10 atoms, 144 k-points): 9 s on 16 vCPUs (AMD EPYC).", "r²SCAN+rVV10 single point (10 atoms, 144 k-points): 11 s on 16 vCPUs (Intel Xeon).", "Together these used 5.3 vCPU-minutes."]}}